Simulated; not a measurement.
{"formula": "YAg2F6", "space_group": "Immm", "property": "Bader charges", "method": {"name": "r²SCAN, with Bader's analysis of the density", "program": "our DFT code", "known_error": "In our tests on over 100 crystals, our DFT code's and VASP's mean charges of an element differed by 0.01 e in the median, and by about 0.3 e at most, in perchlorates, where our DFT code's match a calculation with all the electrons."}, "notes": ["Sites are numbered by element in the order of the structure's list, and are given only where an element's atoms differ by 0.05 e or more.", "A Bader charge is not an oxidation state: in a salt it's usually smaller, and in an alloy it also counts how the atoms share the space.", "Our own script averages the atoms' charges, and gives any maximum of the density on a bond between two like atoms of a non-metal or metalloid to those atoms.", "Electrons between the atoms, as in an electride, count as an atom's unless the density has a maximum there.", "The remaining notes are on the crystal's structure and ground state.", "Without a U, r²SCAN can turn an insulating oxide or halide with moments into a metal.", "r²SCAN can give a metal moments that are too large, or that the real one lacks, and can choose the wrong order."], "caution": "The crystal's structure or ground state is in some doubt; see the notes after the results.", "structure": {"cell": {"a": 3.736, "b": 5.462, "c": 12.158}, "sites": [["Ag", "4i", 0, 0, 0.3307], ["Y", "2a", 0, 0, 0], ["F", "4h", 0, 0.2712, 0.5], ["F", "8l", 0, 0.2491, 0.1539]], "relaxed_in": "r²SCAN", "starting_structure": "a calculated one from the Alexandria database"}, "values": {"mean_charges_e": {"Ag": 1.08, "Y": 2.41, "F": -0.76}, "charges_of_unlike_sites_e": {"F1": -0.81, "F2": -0.74}, "mean_basin_volumes_Å3": {"Ag": 16.5, "Y": 11.9, "F": 13.2}}, "ground_state": {"method": "r²SCAN", "program": "our DFT code", "energy_above_hull_meV_per_atom": 47, "magnetic_order": "ferromagnetic", "kind_of_order_is_decided_in_this_method": false}, "notes_on_the_results": {"notes": ["The remaining notes are on the crystal's structure and ground state.", "The magnetic order is undecided, since the lowest states are too close to rank with confidence."]}, "run_times": {"this_property": ["Our DFT code, r²SCAN single point with Bader charges (9 atoms, 768 k-points, spin-polarised): 28 s on 16 vCPUs (AMD EPYC)."]}}